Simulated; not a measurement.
{"formula": "LaNiSi", "space_group": "P2_1/c", "property": "relaxed structure and formation energy", "method": {"name": "r²SCAN", "program": "dft", "known_error": "On alloys and other crystals with few anions or none in our tests, it missed measured formation enthalpies by 0.05 eV per atom and volumes by 1.5% on average. Its competing phases and elements may have used any of our builds. Put on one zero, their energies agreed within 0.13 meV per atom in nine of ten, but about one magnetic run in fifty ended in another state."}, "notes": ["A learned potential took the relaxation's first steps, and DFT finished it. No distortion of lower symmetry was looked for, except any that an order of spins or orbitals brings, so the crystal may be unstable against one.", "The hull is built from a list of measured and predicted phases of these elements, in the same method. Most of those were relaxed by a learned potential and then loosely by DFT, which in a few left the potential's cell as it was.", "In our tests the cohesive energies of 22 transition metals missed by 0.4 eV per atom on average, and a compound carries its elements' errors in proportion.", "The states at the Fermi level are averaged over about 0.1 eV.", "The formation energy is relative to double hcp La, ferromagnetic fcc Ni and diamond Si."], "structure": {"cell": {"a": 6.088, "b": 6.27, "c": 7.436, "beta": 121.65}, "sites": [["La", "4e", 0.1951, 0.1357, 0.3968], ["Ni", "4e", 0.3874, 0.6027, 0.3282], ["Si", "4e", 0.3001, 0.6473, 0.5872]], "relaxed_in": "r²SCAN", "before_relaxation": {"source": "a calculated one from the Alexandria database", "space_group": "P2_1/c", "cell": {"a": 6.067, "b": 6.257, "c": 7.462, "beta": 121.46}, "sites": [["La", "4e", 0.1976, 0.1362, 0.3975], ["Ni", "4e", 0.3846, 0.6013, 0.3254], ["Si", "4e", 0.2889, 0.6444, 0.5825]]}}, "values": {"formation_energy_eV_per_atom": -0.756, "energy_above_hull_meV_per_atom": 0, "cohesive_energy_eV_per_atom": 5.17, "band_gap_eV": 0.0, "states_at_fermi_level_per_eV_per_atom": 0.71, "unenhanced_sommerfeld_coefficient_mJ_per_K2_per_mol_of_atoms": 1.66, "density_g_per_cm3": 6.2, "volume_Å3_per_atom": 20.13, "magnetic_order": "none", "dimensions_of_bonding": 3, "is_polar": false, "nearest_neighbours_Å": {"Ni–Si": 2.23, "La–Ni": 2.81}, "neighbours": {"La": "6 Ni at 2.81 to 3.71 Å, 7 Si at 3.22 to 3.43 Å and 6 La at 3.61 to 3.98 Å", "Ni": "3 Si (1 at 2.23, 1 at 2.27 and 1 at 2.28 Å), 1 Ni at 2.53 Å and 4 La at 2.81 to 3.29 Å", "Si": "3 Ni (1 at 2.23, 1 at 2.27 and 1 at 2.28 Å) and 7 La at 3.22 to 3.43 Å"}, "shortest_distances_of_other_pairs_Å": {"Si–Si": 3.67}, "lowest_mixture_of_other_formulas": [{"formula": "La3Ni3Si2", "space_group": "Pnma", "share_of_atoms": 0.381, "formation_energy_eV_per_atom": -0.661, "structure_is_from": "Alexandria"}, {"formula": "La2Ni3Si2", "space_group": "P2_1/c", "share_of_atoms": 0.333, "formation_energy_eV_per_atom": -0.709}, {"formula": "La2NiSi3", "space_group": "P6/mmm", "share_of_atoms": 0.286, "formation_energy_eV_per_atom": -0.876, "structure_is_by_analogy": true}], "energy_above_that_mixture_meV_per_atom": -17}, "measured": ["Measured on LaNiSi (I41md): Sommerfeld coefficient 2.96 mJ/(K² mol of atoms) (from the normal-state heat capacity, on a polycrystal).", "Measured on LaNiSi (I41md): band gap 0 eV (a metal, no gap)."], "notes_on_the_results": {"notes": ["Another structure of this formula, one from Alexandria in space group P2_13, lies 4 meV per atom below the crystal, which counts as a tie, and has nearly the same volume.", "Another structure of this formula, one from the Materials Project in space group I4_1md, lies 22 meV per atom above the crystal.", "No lower state came from starting with parallel or opposed spins."]}, "run_times": {"relaxation_and_ground_state": ["The learned potential PET-OMat, first guess at the structure, which DFT may not use (12 atoms): 10 s on 4 vCPUs (AMD EPYC).", "r²SCAN single point, 3 runs (12 atoms): from 18 s (150 k-points, light settings) to 33 s (36 k-points, spin-polarised) on 4 vCPUs (Intel Xeon), summing to 72 s.", "r²SCAN single point, 9 runs: from 11 s to 41 s (both of those: 12 atoms, 150 k-points, spin-polarised, light settings) on 16 vCPUs (Intel Xeon), summing to 3.4 min.", "r²SCAN relaxation (12 atoms, 160 k-points, 6 steps): 34 s on 16 vCPUs (AMD EPYC).", "r²SCAN single point with band energies (12 atoms, 192 k-points, bands at 272 k-points): 37 s on 16 vCPUs (Intel Xeon).", "Together these used 78 vCPU-minutes."]}}